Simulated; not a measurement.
{"formula": "Li2Pt(IO3)6", "space_group": "P3", "property": "point defect", "of": {"defect": "interstitial H"}, "method": {"name": "r²SCAN supercell at one k-point, searched from several starting structures in PBEsol, corrected for its size, and set against HSE06's band edges", "program": "VASP 6.6.1, with our DFT code for the band edges and the permittivity, and pydefect 0.10.1 for the correction"}, "notes": ["Charges from +1 to −3 were calculated, in a supercell of 81 atoms whose images lie 10.7 Å apart. There, at one mean-value k-point, away from Γ, VASP relaxed 18 defect structures with PBEsol, and then, with r²SCAN, the best at each charge that the defect held. A relaxation stops, often at its first step in the second functional, once it is predicted to gain under 4 meV more in the first or 8 meV in the second, and that gain is counted. One that runs out of steps may have up to 50 meV left. The size correction (after Kumagai and Oba) uses a static permittivity of 7.0 to 9.1 by axis.", "The remaining notes are on the crystal's structure and ground state.", "In our tests on compounds of Rh, Ir, Pd, Pt or Au with oxygen or a halogen, the gap in r²SCAN was typically 30 to 50% narrower than HSE06's, which may itself be too wide."], "caution": "Some of these results are doubtful; see the notes after them.", "structure": {"cell": {"a": 9.285, "c": 5.289}, "sites": [["Li", "1a", 0, 0, 0], ["Li", "1b", "1/3", "2/3", 0.4549], ["Pt", "1c", "2/3", "1/3", 0.553], ["I", "3d", 0.0072, 0.3612, 0.9132], ["I", "3d", 0.3048, 0.3024, 0.4236], ["O", "3d", 0.057, 0.2149, 0.7768], ["O", "3d", 0.1135, 0.5337, 0.6994], ["O", "3d", 0.1717, 0.7229, 0.2343], ["O", "3d", 0.2189, 0.1233, 0.2195], ["O", "3d", 0.463, 0.2088, 0.7655], ["O", "3d", 0.5294, 0.3875, 0.3231]], "relaxed_in": "r²SCAN", "starting_structure": "a guess, made by putting other elements into another crystal's structure, and relaxing or resizing it with learned potentials"}, "values": {"host_band_gap_eV": 3.54, "stable_charges": [1, 0, -1], "further_charges_may_be_stable": true, "transition_levels": [{"charges": "+1/0", "above_valence_band_eV": 2.31, "below_conduction_band_eV": 1.23, "kind": "electron localised at the defect"}, {"charges": "0/-1", "above_valence_band_eV": null, "below_conduction_band_eV": null}], "formation_energy_with_fermi_level_at_valence_band_top_eV": {"+1": -1.0, "0": 1.31, "-1": 4.0}, "formation_energy_with_fermi_level_in_mid_gap_eV": 0.77, "growth_for_these_energies": {"chemical_potentials_from_elements_at_0_K_eV": {"H": -1.57}, "in_equilibrium_with": ["solid PtO₂ from the Materials Project", "solid LiIO₃ from the Materials Project", "solid H₂O from the Materials Project"]}, "unpaired_electrons": {"+1": 0, "0": 1, "-1": 0}, "capture_of_a_carrier": {"charge_before": 0, "captures": "hole", "zero_phonon_line_eV": 2.31, "relaxation_energy_eV": 1.01, "mean_phonon_energy_meV": 59, "huang_rhys_factor": 17.2, "classical_barrier_to_nonradiative_capture_eV": 0.42, "emission_peak_if_radiative_eV": 1.3, "emission_width_at_300_K_eV": 0.64}}, "ground_state": {"method": "r²SCAN", "program": "our DFT code", "energy_above_hull_meV_per_atom": 0, "magnetic_order": "none"}, "notes_on_the_results": {"notes": ["Aligned by the mean electrostatic potential, HSE06's valence-band top lies 0.78 eV below r²SCAN's, and its conduction-band bottom 0.40 eV above r²SCAN's, whose gap is 2.35 eV with the supercell's settings. These values leave out spin–orbit coupling, which narrows the ground state's gap by 0.04 eV. Unless it is said below, a deep level stays put while those edges move, so its depth changes by that edge's shift.", "At the level (+1/0) the electron is localised on a single Pt (one with 6 O neighbours). Its energy is taken from the orbital that it fills, in the distorted cell with that orbital empty, since r²SCAN would spread it out, and moves with the conduction-band bottom from r²SCAN to HSE06. The level (0/−1) isn't settled, since if the localised electron comes out too deep, it comes out too near the conduction band. The crossing (+1/−1) doesn't depend on that, and lies 2.50 eV above the valence-band top.", "At a charge of +1, it has 1 O at 1.02 Å. At a charge of −1, it has 1 O at 1.01 Å, and one O atom has moved 1.0 Å away from it. At a charge of −2, with one unpaired electron and 62% of the atoms' spin on one Pt, it has 1 O at 1.01 Å, and one O atom has moved 1.0 Å away from it. At a charge of 0 the defect has the localised electron. 53% of its orbital is on one Pt, with 24% in all on two O nearby. The Pt's 6 bonds to O, of 1.99 to 2.01 Å, lengthen by between 0.02 and 0.23 Å.", "At a charge of −3 it or the atoms near it can rearrange, but the best such structure that was found misses being stable by 0.45 eV where it comes nearest: it has 1 O at 0.98 Å, and one O atom has moved 1.1 Å away from it.", "By these energies the crystal can't form from I₂ and O₂ at 1000 K and 1 bar (−1.06 eV for I and −1.10 eV for O), so the growth that needs the least of those gases is taken, whether or not it is the best. From H₂ gas at 1000 K and 1 bar, whatever else that would form, H⁺ costs −1.86 eV with the Fermi level at the valence-band top.", "At a charge of 0 the defect can capture a hole from the valence-band top, which frees 2.31 eV. The atoms then move, by 4.0 amu^½ Å in mass-weighted distance, and give 1.01 eV to phonons, so the emission peaks at 1.30 eV. Of that relaxation, 0.18 eV is the correction for the cell's size, mostly for the ions' polarisation beyond it. The motion and its forces are only those within the cell. By the forces that set off that motion, the phonons' mean energy is 59 meV, and so the Huang–Rhys factor is 17. That makes the band 0.57 eV wide at half its height in the cold, and 0.64 eV at 300 K. The two states' parabolas cross 0.42 eV up, which is the classical barrier to capture without light. Any error in HSE06's gap passes into these energies. Stiff modes rule the phonons' mean energy, so the Huang–Rhys factor is a lower bound. The hole is taken from its band's edge, though by this method it first traps itself in this crystal, by perhaps 0.27 eV, which would lower the zero-phonon line by as much. In our tests in GaN, this method's emission peaks were 0.15 to 0.9 eV too low.", "At a charge of −3 at least one starting structure didn't settle, or rearranged the whole cell, and is left out.", "A charge more negative than −1 would be unusual for this defect, and isn't counted. Its last electrons may be trapped on the host's atoms beside it. H is bonded at −1 as it is at +1, so it isn't a hydride there, and the two electrons are on the host. By this method an electron also traps itself in the perfect crystal, by 0.83 eV, so no more than the rest of its depth binds it to the defect. Whether a charge more negative than −1 is stable isn't known, since that turns on an energy that this method can't give.", "These numbers aren't settled, and are only for information. With the Fermi level at the valence-band top, the formation energy came out at 7.15 eV at a charge of −2 and 11.14 eV at −3. Counted from the valence-band top, the runs put the level (0/−1) at 2.69 eV and the level (−1/−2) at 3.15 eV.", "Steam and hydrogen's other gaseous compounds are counted only as solids at 0 K, so in a crystal that hydrogen reduces easily the true formation energy is higher. With the Fermi level less than 1.00 eV above the valence-band top its energy is below zero, so it would form until it had pushed the Fermi level back.", "The charge 0 is stable by only 0.19 eV, which is within this method's error, so it may not be stable at all. Only its likeliest places were calculated, so a lower one may have been missed. Only the nearest neighbours are listed, so longer bonds may be left out. In such a compound of Pt, HSE06's gap may be too wide as well as too narrow, and the levels' depths err with it. The edges' error also passes into the formation energies of charged states, and of those with a shallow or localised carrier."], "on_the_method": {"known_error": "This sort of defect wasn't checked systematically, but donors' levels deeper than 0.1 eV were 0.4 eV from measured ones on average, and anion vacancies' 0.6 eV; formation energies were 0.5 eV off for Schottky and Frenkel pairs, nearly all in halides, and a like calculation of neutral oxygen vacancies was 0.8 eV off."}}, "run_times": {"this_property": ["Our DFT code, r²SCAN single point (27 atoms, 36 k-points): 47 s on 4 vCPUs (Intel Xeon).", "Our DFT code, HSE06 single point with band energies (27 atoms, 36 k-points, bands at 4 k-points): 3.2 min on 16 vCPUs (AMD EPYC).", "Our DFT code, r²SCAN single point with band energies (27 atoms, 48 k-points, bands at 4 k-points): 47 s on 4 vCPUs (Intel Xeon).", "Our DFT code, r²SCAN DFPT Γ-point phonons, permittivity and Born charges with their ground state (27 atoms, 36 k-points, further k-points of its own for the field's response): 3.4 min on 16 vCPUs (Intel Xeon).", "pydefect, finite-size charge corrections, 25 runs: 2 to 3 s each on 4 vCPUs (Intel Xeon), summing to 51 s.", "Its runs, timed or not, include those on the perfect crystal, and any on an element, but not those behind its hull of competing phases."]}}